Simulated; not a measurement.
{"formula": "KGdTe2", "space_group": "R-3m", "property": "magnetic ordering temperature, exchange couplings and magnons", "method": {"name": "r²SCAN+rVV10 fit to collinear orders' energies, with a classical Monte Carlo", "program": "The DFT code and UppASD 6.0.2", "known_error": "Our tests had too few crystals with such spins to give its error."}, "notes": ["These values belong to the calculated collinear order, which may well not be the real one, and another order would have others.", "The couplings are from the energies of collinear orders, with the relaxed crystal held. 14 runs were made, in cells of up to 16 atoms. The k-meshes have 16 to 49 points.", "The model leaves out anisotropy, which can hold a collinear order against a small gain.", "The Curie–Weiss temperature is much rougher than an ordering temperature, and can have the wrong sign where couplings compete.", "A coupling's neighbours are the number of such pairs that an atom of its first site has, on average.", "With the same couplings, quantum spins S would have mean-field and Curie–Weiss temperatures (S + 1)/S times as large as these classical ones.", "The model leaves out the spins' dipolar energy, which matters where they order at a few kelvin.", "The values leave out spin–orbit coupling.", "The remaining notes are on the crystal's structure and ground state.", "The gap in r²SCAN+rVV10 is typically 20 to 30% too narrow, by our tests.", "With spin–orbit coupling a gap in r²SCAN+rVV10 is usually too narrow, so it needn't be nearer the real one than the gap without.", "r²SCAN+rVV10 can choose the wrong magnetic order, or give one to a crystal that really has none."], "caution": "Some of these results are doubtful; see the notes after them.", "values": {"neel_temperature_K": null, "mean_field_temperature_K": null, "curie_weiss_temperature_K": -7.7, "model_keeps_the_order": false, "magnon_bandwidth_meV": null, "mean_spins_with_what_they_induce_μB": {"Gd": 7.0}, "chief_couplings": [{"pair": "Gd–Gd", "distance_Å": 4.5, "neighbours": 6, "spins": "67% opposed", "J_meV": -0.26}, {"pair": "Gd–Gd", "distance_Å": 7.8, "neighbours": 6, "spins": "67% opposed", "J_meV": -0.03}, {"pair": "Gd–Gd", "distance_Å": 9.0, "neighbours": 6, "spins": "parallel", "J_meV": -0.05}]}, "structure": {"cell": {"a": 4.501, "c": 24.287}, "sites": [["K", "3a", 0, 0, 0], ["Gd", "3b", 0, 0, 0.5], ["Te", "6c", 0, 0, 0.2378]], "relaxed_in": "r²SCAN+rVV10", "starting_structure": "a measured one from the Crystallography Open Database"}, "ground_state": {"method": "r²SCAN+rVV10", "program": "dft", "energy_above_hull_meV_per_atom": 0, "magnetic_order": "antiferromagnetic"}, "notes_on_the_results": {"notes": ["They are fitted to E = −Σ J e·e over pairs of unit vectors, so a positive J favours parallel spins. There are 4 couplings, out to 9.0 Å, which take in those of longer bonds. Of the couplings, 1 is too small to tell from none, and taken as none. The fit misses the energies by 0.02 meV per spin, where those energies span 1.3 meV per spin. One of the orders lies 0.15 meV per spin below the calculated order.", "All of one atom's couplings add up to: Gd +0.27 meV. In such a sum each counts as positive where it favours this order. In the model, parallel spins lie 1.1 meV per spin above this order, with the structure held.", "Cooled in UppASD, the model ends in a spiral or canted state, 0.24 meV per spin below this order. That gain is 63.8% of the cooled state's energy. In that state the Gd–Gd pairs at 4.50 Å that are parallel in this order have a mean cosine of −0.50, and the Gd–Gd pairs at 4.50 Å that are opposed in this order have a mean cosine of −0.50.", "In a classical Monte Carlo (UppASD) the cooled state orders at 1.00 K, against 2.9 K in mean field. Since that state isn't the collinear order that was calculated, neither of its temperatures is given as a value. In one direction its order has next to no stiffness, since its layers or chains are hardly coupled or since couplings cancel, and a lone layer or chain of such spins never quite orders. So the Monte Carlo's figure is only an estimate: the temperature at which the order spreads across the finite sample that was simulated, or across one of its layers. Whether and where the real crystal orders would depend on its anisotropy and on quantum fluctuations, which are left out."]}, "run_times": {"this_property": ["r²SCAN+rVV10 single point, 8 runs (spin-polarised): from 10 s (8 atoms, 32 k-points) to 35 s (16 atoms, 16 k-points) on 4 vCPUs (AMD EPYC), summing to 2.7 min.", "r²SCAN+rVV10 single point, 6 runs (16 atoms, spin-polarised): from 8 s to 12 s (both of those: 20 k-points) on 16 vCPUs (AMD EPYC), summing to 58 s.", "UppASD, classical Heisenberg Monte Carlo temperature scan with the model's ground state (2 spins and 18 couplings per cell, supercells of some thousands of spins): 72 s on 16 vCPUs (AMD EPYC).", "Together these used 45 vCPU-minutes."]}}